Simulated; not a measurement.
{"formula": "In2Se2S", "space_group": "I4_1md", "property": "surface energy and band edges", "of": {"face": "(1 1 0)", "termination": "InSe, with S at 1.37 Å beneath it as cut"}, "method": {"name": "r²SCAN+rVV10 on a slab", "program": "dft"}, "notes": ["The cut isn't flat, but goes round some atoms.", "The cut breaks 6.4 In–Se (2.65 Å) bonds per nm², for the two new faces together.", "The slab is bare and stoichiometric. A learned potential (PET-OMat) chose its cut and starting positions, from which r²SCAN+rVV10 relaxed it, with its middle held.", "The remaining notes are on the crystal's structure and ground state.", "The gap in r²SCAN+rVV10 is typically 20 to 30% too narrow, by our tests."], "caution": "Some of these results are doubtful; see the notes after them.", "values": {"surface_energy_J_per_m2": null, "ionisation_energy_eV": null, "electron_affinity_eV": null}, "structure": {"cell": {"a": 7.421, "c": 11.952}, "sites": [["In", "8b", 0, 0.2388, 0], ["Se", "8b", 0, 0.24, 0.2171], ["S", "4a", 0, 0, 0.6297]], "relaxed_in": "r²SCAN+rVV10", "starting_structure": "a calculated one from the Alexandria database", "slab": {"atoms": 30, "thickness_A": 15.7, "surface_cell": {"a": 7.95, "b": 7.95, "gamma": 97.4}}}, "ground_state": {"method": "r²SCAN+rVV10", "program": "dft", "energy_above_hull_meV_per_atom": 86, "magnetic_order": "none"}, "notes_on_the_results": {"notes": ["More than 3.5 Å below the face, neighbouring atoms move 0.5 Å against each other as the slab relaxes, so it may no longer be a piece of this crystal. So its figures are unreliable, and none is given as a value."], "on_the_method": {"known_error": "None applies, since it gives no value."}}, "run_times": {"this_property": ["The learned potential PET-OMat, first guess at the structure, which DFT may not use (10 atoms): 9 s on 4 vCPUs (AMD EPYC).", "The learned potential PET-OMat, screening and relaxations of candidate slabs, 3 runs (at most 128 atoms): from 68 s (1 face) to 6.0 min (12 faces) on 16 vCPUs, summing to 9.0 min.", "r²SCAN+rVV10 relaxation in a fixed cell, 7 runs (cell with vacuum): from 56 s (30 atoms, 6 k-points, 8 steps) to 6.2 min (60 atoms, 15 k-points, 6 steps) on 16 vCPUs (AMD EPYC), summing to 23 min.", "r²SCAN+rVV10 single point, 18 runs: from 24 s (30 atoms, 9 k-points, cell with vacuum) to 8.8 min (60 atoms, 35 k-points, cell with vacuum) on 16 vCPUs (AMD EPYC), summing to 42 min.", "r²SCAN+rVV10 single point, 5 runs: from 15 s (10 atoms, 45 k-points) to 38 s (20 atoms, 24 k-points) on 4 vCPUs (AMD EPYC), summing to 1.9 min.", "r²SCAN+rVV10 single point with band energies, 2 runs (bands at 17 k-points, cell with vacuum): 4.7 min (50 atoms, 42 k-points) and 6.8 min (60 atoms, 35 k-points) on 16 vCPUs (AMD EPYC).", "r²SCAN+rVV10 single point with band energies (10 atoms, 3×3×3 k-mesh, bands at 1 k-point): 12 s on 4 vCPUs (AMD EPYC).", "HSE06 single point with band energies (10 atoms, 3×3×3 k-mesh, bands at 2 k-points): 30 s on 16 vCPUs (AMD EPYC).", "HSE06 single point (40 atoms, 6 k-points, cell with vacuum): 55 min on 16 vCPUs (AMD EPYC).", "Together these used 38 vCPU-hours.", "These runs were for 5 cuts of its faces together."]}}